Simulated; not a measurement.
{"film": "amorphous In–Zn oxide (In:Zn = 1:2)", "defect": "one added H", "series": "Added H atoms in amorphous In–Zn oxide (In:Zn = 1:2), from site to site", "method": "Plane-wave PAW DFT in our DFT code, at the one k-point (¼, ¼, ¼) and at the film's own fixed lattice. r²SCAN found the structures, with the middle of a smooth cutoff at 330 eV in the searches and then at 540 eV. HSE06, DD-PBE0 and HISS are single points at those structures, at 510 eV. DD-PBE0 has 1/ε∞ = 0.249 of exact exchange, by the film's calculated ε∞, and HISS is a double range-separated hybrid. An even number of electrons was relaxed without spin, and then tested for a lower magnetic state in r²SCAN, but in the hybrids only at saddles with a narrow gap. \"HSE06, relaxed\" is no single point, but has each structure converged again in HSE06. At each charge DFT relaxed starting structures about the site, and for a full shell that stayed there a learned potential proposed more. The lowest form at the site was taken, which needn't be the lowest in the cell. Where hops were searched, it then settled, step by step, into any lower minimum that it reaches with its electrons kept, either over less than 0.2 eV or, if that minimum is no hop away, by a way no higher than its lowest hop. Values are for the settled form unless they say otherwise. H was searched throughout one sphere, of radius 3.5 Å about an O, so its forms lie at different places. At +1 it's a hydroxyl. At −1 it was searched as H⁻ on metal, and separately as a hydroxyl beside two electrons that metals trap within 4.2 Å of the H, and a level takes the lower of those in each method unless it says otherwise. That second search mostly began by drawing two metals together as the O between them made way. It had no learned potential, hops or settling, so how fast its form arises is unknown, and charge 0 wasn't started from it. A formation energy has the Fermi level at the conduction edge, counts O from ½O₂ and H from ½H₂ at rest, and has Kumagai and Oba's correction for a charge's images. A level (q/q′) is the Fermi level at which those charges tie. Levels are counted from the same method's conduction edge in the perfect cell, with its atoms at rest, so a negative one is in the gap and a positive one in the band. That edge is at Γ, from a 2×2×2 mesh. Electrons that spread over more than a quarter of the atoms are the band's, and give no value. Atoms' shares and charges, lengths and harmonic wavenumbers are r²SCAN's. A free energy adds the ideal gas and three modes for each atom that comes or goes, and no other change in the film's vibrations or edges. To see whether the glass itself had relaxed, each full shell's form was undone, with any missing O put back in the best of up to 25 holes. A form one hop away wasn't, and may include such a gain. It's the end of one of the lowest few hops, and others may end lower. In, Ga and Zn count as bonded to O within 2.65, 2.35 and 2.5 Å, and to H within 2.45, 2.2 and 2.25. A bond to O is broken or made if it passes that by 0.15 Å on both sides. Coordinates are in Å from the O, the vacant site, the H or the middle of two H.", "film's_making": "The film is modelled by 7 cubic, periodic and stoichiometric cells of 156 atoms, with no surface and no hydrogen of their own. A learned potential cooled each from a melt, at 10 K/ps from 1,900 to 700 K, at no pressure. 1 more of this film's cells was dropped for beginning to crystallise. r²SCAN relaxed the cells to zero pressure, though a cube keeps a shear stress of about 1 GPa, and aged them: it put a vacancy (neutral, and +2) or a proton at each O, or a hydride beside each metal atom, relaxed, undid that and relaxed again, and kept any form that was over 0.04 eV lower with no O–O or metal–metal bond. A wider search can still find lower ones. A sputtered or ALD film isn't made so, and its structure may differ.", "known_errors": "At 34 sites r²SCAN's search was repeated with twice the effort and another seed. Of their 60 forms, 49 kept their energy within 0.05 eV. Seven came out lower, by up to 0.4 eV (about 30% of r²SCAN's gap), and four higher, by up to 0.75. Forms in five compositions were relaxed again in cells eight times as large, in r²SCAN at the lower cutoff and with no new search. Some bare vacancies then gave their electrons to the band, and fell by 0.4 to 1.5 eV (30% of r²SCAN's gap or more), so the small cell can hold forms that a film wouldn't. They were all three neutral ones whose filled level lay within 0.3 eV of the conduction edge, three of 13 from there to 0.7, and seven of nine at +1 within 0.6, but none of 13 deeper forms. With electrons kept at the defect, 39 levels moved by 0.05 eV (root mean square; 4% of that gap), and 81 formation energies by 0.06, but 20 others, in which more than five atoms move over 0.5 Å, by 0.18 (15%). At the same structures, 16 r²SCAN levels differed in VASP by 0.04 eV, and 40 formation energies by 0.07 (root mean squares; 3 and 5% of the gap). From each method's conduction edge, 29 levels lay on average 0.57 eV higher in r²SCAN than in the RPA with G₀W₀'s edge, and 0.40 higher in HSE06 (19 and 14% of G₀W₀'s gap). DD-PBE0's and HISS's differed from the RPA's by 2 and 5% of it (root mean squares), though their gaps are 17% wider. Those tests were made before the hydroxyl was searched at −1. With about twice the starts its energy stayed within 0.05 eV at 17 of 24 sites, fell at six, by up to 0.3 eV (about 25% of r²SCAN's gap), and rose at one, by 0.4. A site then also starts from the whole cell's other minima, which lowered about one in eight, by a median of 0.3 eV and up to 1.2. Others may be missed by as much. In cells eight times as large, 20 forms with two electrons trapped beside one H were relaxed again too. Five of the nine whose filled level lay over r²SCAN's conduction edge or within 0.3 eV of it gave them to the band, but none of 11 deeper ones. With their electrons kept, their levels moved by 0.05 eV (root mean square; 3% of r²SCAN's gap). With the hydroxyl, 13 r²SCAN levels differed in VASP by 0.02 eV (2% of the gap), and 11 lay on average 0.57 eV over the RPA's, HSE06's 0.36 over, DD-PBE0's 0.04 under and HISS's 0.06 over (19, 12, 1 and 2% of G₀W₀'s gap). The correction for images puts its whole charge at the H, which by a model of two point charges lowers its level by about 0.02 eV.", "lab_check": "We found no measured thermodynamic level or formation energy of this defect in an amorphous film, so those and their trends with composition are unchecked. r²SCAN and HSE06 make H a shallow donor in crystalline ZnO, In₂O₃ and β-Ga₂O₃, as H or muonium is observed to be, while DD-PBE0 and HISS put its (+1/−1) level 0.3 eV under β-Ga₂O₃'s conduction edge. In dense amorphous InGaZnO₄ each method makes the lowest H⁺ stabler than the lowest H⁻ up to the conduction edge, in all eight cells, and in HSE06 no neutral atom was stable at any of 58 sites, as measured carriers and muons imply. A hydroxyl beside two trapped electrons, which was searched after that check, is stabler than the cell's lowest H⁺ at the edge in one of them in DD-PBE0 and HISS, and in none in r²SCAN or HSE06. With no bar set, H⁻'s filled level there (at the 50 or so sites where it stood out from the valence band) was on average 27% shallower in HSE06 than a measured state that grows with H but may be OH's, and 3 to 6% deeper in HISS and DD-PBE0. Five of hydrogen's harmonic wavenumbers in crystalline ZnO and In₂O₃ were 5.3% from measured ones in r²SCAN (root mean square, with the stretches' anharmonicity taken out), which just misses our bar of 5%. HSE06's gap of amorphous InGaZnO₄ is 21% under measured ones, and DD-PBE0's and HISS's are 8 to 9% over.", "cell": {"atoms": "In24 Zn48 O84", "side_Å": 12.44, "film's_density_g/cm³": 6.17}, "site": "cell 7, site 108, an O that was chosen at random, apart from its cell's others, but its defect then led to a lower form of the cell, in which it needn't be a typical one", "cell's_gap_eV": {"r²SCAN": 0.89, "HSE06": 1.96, "DD-PBE0": 2.64, "HISS": 2.85, "HSE06, relaxed": 2.02}, "calculated_static_permittivity_in_the_correction": 14.1, "charges": [{"charge": "+1", "starting_structures": "53, of which 7 went to another place or bonding", "hydrogen_is": "a hydroxyl", "hydrogen": [{"nearest_O_Å": 0.987, "next_O_Å": 1.75, "between_those_O_Å": 2.7, "nearest_O's_metals": "Zn at 1.99 Å (4 O), Zn at 2.00 Å (4 O), Zn at 2.15 Å (4 O)", "Bader_charge_e": 0.6}], "from_the_chosen_site_Å": 3.22, "film's_change": {"furthest_move": "Zn by 1.08 Å", "move_over_0.5_Å": "2 Zn and 1 O", "bonds_broken": "2 Zn–O", "bonds_made": "1 Zn–O"}, "atoms_within_3.5_Å_xyz": "H 0.00 0.00 0.00; O -0.71 -0.01 -0.69; O 1.57 -0.12 0.76; Zn 0.44 -0.60 -2.20; O -0.59 -1.97 1.31; Zn 1.51 1.87 0.66; Zn -1.25 -2.08 -0.59; In 0.59 -0.29 2.55; Zn -2.64 0.44 -0.41; Zn 2.32 -1.80 0.21; O 1.41 -2.24 -1.50; O -1.37 0.62 2.69; O 0.24 3.15 -0.20; O 1.52 0.93 -2.67; Zn -2.25 -1.19 2.04; O 1.07 1.98 2.55; O -3.02 -1.30 -1.17", "H's_wavenumbers_cm⁻¹": [3258, 1049, 909], "formation_energy_eV": {"r²SCAN": -1.43, "HSE06": -1.34, "DD-PBE0": -1.05, "HISS": -1.16, "HSE06, relaxed": -1.32}, "of_which_the_images'_correction_in_r²SCAN_eV": 0.1}, {"charge": "0", "searched_without": "any start from the hydroxyl beside trapped electrons, which with one electron may be a form too, and the lowest", "starting_structures": "2, of which 1 trapped their charge elsewhere in the film and 1 gave electrons to the conduction band", "no_form": "r²SCAN found none here, and the hybrids weren't tried."}, {"charge": "−1", "searched_as": "H⁻ on metal", "starting_structures": "45, of which 7 went to another place or bonding and 9 gave electrons to the conduction band", "hydrogen_is": "H on metal", "hydrogen": [{"nearest_O_Å": 2.426, "its_metals": "Zn at 1.59 Å (3 O), Zn at 1.88 Å (3 O), In at 2.17 Å (5 O)", "Bader_charge_e": -0.41}], "from_the_chosen_site_Å": 3.16, "film's_change": {"furthest_move": "Zn by 1.41 Å", "move_over_0.5_Å": "7 Zn and 5 O", "bonds_broken": "12 Zn–O", "bonds_made": "12 Zn–O"}, "atoms_within_3.5_Å_xyz": "H 0.00 0.00 0.00; Zn 0.01 0.02 -1.59; Zn -1.85 -0.17 0.34; In 1.99 0.39 0.76; O 0.68 -0.30 2.31; O 0.86 2.24 0.81; O -1.78 -2.07 -0.15; O -2.18 1.46 -0.81; O 0.77 -1.94 -1.81; Zn -0.40 1.24 2.70; O 0.89 1.18 -2.85; O -1.39 -0.55 -2.90; O 3.10 0.20 -1.15; O 2.84 -1.62 0.64; In -1.19 3.15 0.16; O -2.73 0.12 2.03; Zn 2.63 -1.73 -1.33", "H's_wavenumbers_cm⁻¹": [1650, 912, 650], "highest_filled_Kohn–Sham_level_with_over_8%_on_H,_where_near_or_over_the_valence_edge_eV": {"HISS": -2.77, "HSE06, relaxed": -1.92}, "formation_energy_eV": {"r²SCAN": 0.72, "HSE06": 0.52, "DD-PBE0": 0.21, "HISS": 0.01, "HSE06, relaxed": 0.49}, "of_which_the_images'_correction_in_r²SCAN_eV": 0.09}, {"charge": "−1", "searched_as": "a hydroxyl beside two trapped electrons", "starting_structures": "101, of which 81 gave electrons to the conduction band, 3 went to another place or bonding and 1 trapped their charge elsewhere in the film", "hydrogen_is": "a hydroxyl", "hydrogen": [{"nearest_O_Å": 0.965, "next_O_Å": 2.73, "between_those_O_Å": 3.52, "nearest_O's_metals": "Zn at 2.05 Å (4 O), In at 2.14 Å (5 O)", "Bader_charge_e": 0.56}], "trapped_electrons": {"of_the_highest_filled_level": "In with 4 O has 18% (and gains 0.57 e), In with 5 O has 14% (and gains 0.48 e)", "closest_of_those_metals": "In–In at 2.98 Å, against 3.73 in the perfect film"}, "from_the_chosen_site_Å": 2.58, "film's_change": {"furthest_move": "O by 1.78 Å", "move_over_0.5_Å": "3 O, 6 Zn and 1 In", "bonds_broken": "2 In–O and 8 Zn–O", "bonds_made": "8 Zn–O"}, "atoms_within_3.5_Å_xyz": "H 0.00 0.00 0.00; O 0.71 0.59 0.28; Zn 0.25 2.57 0.60; In 1.99 -0.28 1.76; O -1.38 -0.65 -2.27; Zn -2.22 -1.48 -0.75; O -2.45 1.51 -0.15; O 0.68 -1.84 2.18; O 0.62 -2.62 -1.21; Zn -1.99 1.21 -1.99; Zn 2.31 -1.73 -1.04; O -2.40 -1.76 1.20; Zn -2.30 1.32 1.87; Zn -1.17 -1.51 2.72; Zn 0.53 -3.21 0.80", "H's_wavenumbers_cm⁻¹": [3752, 816, 396], "trapped_electrons'_Kohn–Sham_level_eV": {"r²SCAN": 0.06, "HSE06": -0.46, "DD-PBE0": -1.1, "HISS": -0.92, "HSE06, relaxed": -0.51}, "formation_energy_eV": {"r²SCAN": 0.86, "HSE06": 0.56, "DD-PBE0": 0.27, "HISS": 0.3, "HSE06, relaxed": 0.52}, "of_which_the_images'_correction_in_r²SCAN_eV": 0.09, "relaxed_at_+1,_in_r²SCAN_at_the_lower_cutoff": {"over_the_form_given_at_+1_eV": 1.01, "film's_furthest_atom_from_its_first_place_Å": 1.48}}], "level_(+1/−1)_from_the_conduction_edge_eV": {"r²SCAN": 1.07, "HSE06": 0.93, "DD-PBE0": 0.63, "HISS": 0.58, "HSE06, relaxed": 0.9}, "that_level_with_each_form_at_−1_eV": {"searched as H⁻ on metal": {"r²SCAN": 1.07, "HSE06": 0.93, "DD-PBE0": 0.63, "HISS": 0.58, "HSE06, relaxed": 0.9}, "searched as a hydroxyl beside two trapped electrons": {"r²SCAN": 1.14, "HSE06": 0.95, "DD-PBE0": 0.66, "HISS": 0.73, "HSE06, relaxed": 0.92}}, "stable_charge_at_the_conduction_edge,_before_any_hop": {"r²SCAN": "+1", "HSE06": "+1", "DD-PBE0": "+1", "HISS": "+1", "HSE06, relaxed": "+1"}, "those_methods_agree_on_it": true, "notes": ["Adding this defect and undoing it lowered the cell by 0.25 eV in r²SCAN, so the search began again from the lower cell, in which the chosen O may have moved, and all values are counted from that.", "In the second form at −1, in r²SCAN, the highest filled level lies over the conduction edge or within 0.3 eV of it, so in a larger cell the band may take its electrons.", "In the second form at −1, the film doesn't go back once the defect is undone, but in r²SCAN stays 0.73 eV over where it began."], "note_on_the_runs": "A run of rough relaxations has up to four, with the time of all and the steps of the longest.", "run_times": ["rough r²SCAN relaxations of a search, in our DFT code, 29 runs (156 to 157 atoms): 63 to 453 s each on 8 vCPUs (AMD EPYC).", "relaxations with a learned potential, and not DFT, 6 runs (157 atoms): 4 to 7 s each on one shared H100.", "rough r²SCAN relaxations of a search, in our DFT code, 91 runs (156 to 157 atoms): 72 to 2,199 s each on 4 vCPUs (AMD EPYC, Intel Xeon).", "r²SCAN relaxation and single point, in our DFT code, 7 runs (156 to 157 atoms): 129 to 631 s each on 8 vCPUs (AMD EPYC, Intel Xeon).", "single points in HSE06, DD-PBE0, HISS, with the search for lower states, in our DFT code, 4 runs (156 to 157 atoms): 41 to 63 s each on one H100.", "HSE06 relaxation and single point, in our DFT code, 3 runs (156 to 157 atoms): 21 to 30 s each on one H100.", "r²SCAN force constants by finite differences, in our DFT code, 3 runs (157 atoms): 147 to 328 s each on 8 vCPUs (AMD EPYC).", "the molecule H₂ in each method, in our DFT code (2 atoms): 80 s on one H200.", "HSE06 relaxation and single point, in our DFT code (157 atoms): 422 s on 16 vCPUs (AMD EPYC).", "rough r²SCAN relaxations of a search, in our DFT code (156 atoms): 7 s on one H200.", "single points in r²SCAN, HSE06, DD-PBE0, HISS, with the search for lower states, in our DFT code (156 atoms): 101 s on one H100.", "single points in HSE06, with the search for lower states, in our DFT code (156 atoms): 34 s on one H100.", "r²SCAN relaxation and single point, in our DFT code (156 atoms): 11 s on one H200."]}